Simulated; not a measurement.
{"formula": "Zr5Ga", "space_group": "P-62m", "property": "orbital make-up of the electronic states", "method": {"name": "r²SCAN, with Löwdin's projections of the states", "program": "our DFT code", "known_error": "In our tests on 61 crystals, our DFT code and VASP agreed within 0.05 eV on a centre and 1 point on a share nine times in ten, but another choice of orbitals often changes a share by 10 to 60% of itself, and typically moves a centre by 0.1 eV, or by 0.3 for an early metal's d and 0.7 for a metal's p."}, "notes": ["Our DFT code projects the states on free atoms' orbitals, made orthogonal by Löwdin's method, and our own script averages over energy, so counts and shares are approximate.", "A shell's centre is the mean energy of the middle 80% of its filled states, over all its element's atoms, and its marks are the means around their 10% and 90% points. Its count includes its share of the bonds, so a formally empty shell has one too.", "Energies are from the Fermi level, and states are counted down to −17 eV. A shell may have gaps between its marks, so its centre is a mean and needn't be a level. Weight in a distant band can pull a mark far out, and the centre too.", "Densities of states are of both spins, and are converged to about 5%, except beside narrow peaks and in dips. Those at the Fermi level are averaged over about 0.1 eV, so beside a steep edge they take in its tail.", "The rest of the states lies in shells that aren't named, such as most elements' outer s, or in no orbital, as between the atoms. Most metals' empty p shells aren't projected on, so their neighbours' counts and shares take in part of that weight."], "caution": "The crystal's structure or ground state is in some doubt; see the notes after the results.", "structure": {"cell": {"a": 5.476, "c": 5.056}, "sites": [["Zr", "2c", "1/3", "2/3", 0], ["Zr", "3g", 0.3154, 0, 0.5], ["Ga", "1a", 0, 0, 0]], "relaxed_in": "r²SCAN", "starting_structure": "a calculated one from the Open Quantum Materials Database"}, "values": {"filled_shells": {"Zr 4d": {"electrons_per_atom": 3.1, "centre_eV": -1.5, "lower_mark_eV": -3.1, "upper_mark_eV": -0.4}, "Ga 4s": {"electrons_per_atom": 1.2, "centre_eV": -6.66, "lower_mark_eV": -7.2, "upper_mark_eV": -4.0}, "Ga 4p": {"electrons_per_atom": 2.4, "centre_eV": -2.39, "lower_mark_eV": -3.9, "upper_mark_eV": -0.7}}, "states_at_the_fermi_level_per_eV_per_atom": 0.76, "mean_states_per_eV_per_atom_in_ranges_from_the_fermi_level": {"−1.5 to 0 eV": 1.1, "−0.3 to 0 eV": 0.57, "0 to 0.3 eV": 0.95, "0 to 1.5 eV": 1.17}, "shares_at_the_fermi_level_percent": {"Zr 4d": 87, "Ga 4p": 5, "Ga 4s": 1, "the rest": 8}, "states_at_the_fermi_level_per_eV_per_atom_of_its_element": {"Zr 4d": 0.79, "Ga 4s": 0.025, "Ga 4p": 0.22}}, "ground_state": {"method": "r²SCAN", "program": "our DFT code", "energy_above_hull_meV_per_atom": 117, "magnetic_order": "none"}, "notes_on_the_results": {"notes": ["Within 1.5 eV of the Fermi level the density of states, per eV and atom and averaged over about 0.1 eV, is highest (1.51) at −0.80 eV. It stays above half of that from −1.58 to −0.33 eV, which reaches beyond those 1.5 eV. Within 1.5 eV of the Fermi level it is lowest (0.46) at −0.25 eV.", "The remaining notes are on the crystal's structure and ground state.", "Another structure of this formula, one from Alexandria in space group Cmmm, lies 47 meV per atom below the crystal."]}, "run_times": {"this_property": ["Our DFT code, r²SCAN single point with density of states (6 atoms, 448 k-points, 2,548-point k-mesh for the density of states): 73 s on 4 vCPUs (Intel Xeon)."]}}